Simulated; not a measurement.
{"formula": "Ca8MgRh2", "space_group": "C2/m", "property": "plasma frequency and Fermi velocity", "method": {"name": "r²SCAN", "program": "The DFT code and BoltzTraP2 26.3.1", "known_error": "In our tests on 28 metals, its plasma frequencies missed the measured ones by 13% in the median and were mostly too high, most of all in the magnets Fe and FeSn, at 1.7 and 2.6 times the measured."}, "notes": ["BoltzTraP2 interpolated the bands from 1370 irreducible k-points. The sums over the Fermi surface are at 300 K, without spin–orbit coupling. The plasma frequency is Drude's, unscreened. All electrons are taken to have one mean free path λ, which isn't calculated. Correlations that make electrons heavier are left out."], "values": {"plasma_frequency_eV": 2.66, "rms_fermi_velocity_1e5_m_per_s": 3.68, "resistivity_times_mean_free_path_1e-16_ohm_m2": 27.2, "lowest_plasma_frequency_eV": 2.52, "highest_plasma_frequency_eV": 2.87, "resistivity_times_mean_free_path_along_best_axis_1e-16_ohm_m2": 22.8, "resistivity_times_mean_free_path_along_worst_axis_1e-16_ohm_m2": 30.3}, "structure": {"cell": {"a": 9.126, "b": 13.517, "c": 5.765, "beta": 102.1}, "sites": [["Ca", "4g", 0, 0.2542, 0], ["Ca", "4i", 0.3903, 0, 0.2172], ["Ca", "8j", 0.1958, 0.1371, 0.579], ["Mg", "2a", 0, 0, 0], ["Rh", "4h", 0, 0.3164, 0.5]], "relaxed_in": "r²SCAN", "starting_structure": "a calculated one from the Alexandria database"}, "ground_state": {"method": "r²SCAN", "program": "dft", "energy_above_hull_meV_per_atom": 48, "magnetic_order": "none"}, "notes_on_the_results": {"notes": ["The plasma frequency is 2.87 eV at 3° from c, 2.58 along b and 2.52 at 3° from the normal to the bc plane, with a root mean square of 2.66. On their own k-mesh, these sums have 0.63 states per eV and atom at the Fermi level.", "The resistivity times λ is 22.8 × 10⁻¹⁶ Ω m² along c, 29.9 along b and 30.3 normal to the bc plane, with a harmonic mean of 27.2."]}, "run_times": {"this_property": ["r²SCAN single point with band energies, 7 runs (11 atoms, 144 k-points): from 13 s (bands at 67 k-points) to 44 s (bands at 1,370 k-points) on 16 vCPUs (AMD EPYC), summing to 2.7 min.", "BoltzTraP2, band interpolation and Boltzmann transport, 4 runs (11 atoms, 7 bands): from 3 s (67 irreducible k-points) to 11 s (1,370 irreducible k-points) on 4 vCPUs (AMD EPYC), summing to 21 s.", "Together these used 45 vCPU-minutes."]}}